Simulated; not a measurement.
{"formula": "SrTh(CN2)3", "space_group": "R3", "property": "spin–orbit splittings at the band edges", "method": {"name": "r²SCAN with spin–orbit coupling", "program": "dft", "known_error": "In our tests on 11 semiconductors with no atom heavier than tellurium, r²SCAN's split-off energies were typically 5% under the measured ones (in Carrier and Wei, arXiv:cond-mat/0403409), while its gaps are usually too narrow, and its spin splittings have had only one test against measurement (Sakano et al., arXiv:1205.3005)."}, "notes": ["The bands, and so the gap, were made self-consistent with spin–orbit coupling, with no atom moved.", "Coordinates of k are in the reciprocal axes of the conventional cell.", "The remaining notes are on the crystal's structure and ground state.", "The gap in r²SCAN is typically 20 to 30% too narrow, by our tests."], "structure": {"cell": {"a": 6.859, "c": 15.335}, "sites": [["Sr", "3a", 0, 0, 0], ["Th", "3a", 0, 0, 0.3578], ["C", "9b", 0.0374, 0.4171, 0.8511], ["N", "9b", 0.0818, 0.3739, 0.9234], ["N", "9b", 0.1336, 0.3374, 0.1121]], "relaxed_in": "r²SCAN", "starting_structure": "a calculated one from the Alexandria database"}, "values": {"r²SCAN_gap_without_the_coupling_eV": 3.83, "r²SCAN_gap_with_the_coupling_eV": 3.83, "valence_top_at": "near k = (0, 0, 1.04)", "conduction_bottom_at": "Γ", "valence_spin_splitting_meV": 17, "conduction_spin_splitting_meV": 0, "conduction_spin_splitting_coefficient_α_eV_Å": 0.06}, "ground_state": {"method": "r²SCAN", "program": "dft", "energy_above_hull_meV_per_atom": 50, "magnetic_order": "none"}, "notes_on_the_results": {"notes": ["Without the coupling, neither edge is a threefold level that lies clear of the other bands, so no split-off energy is given.", "Spins at the valence edge: the band's two branches lie 17 meV apart. The edge lies 0.188 Å⁻¹ from the zone-boundary point k = (0, 0, 1.5), where time reversal makes them meet, and 127 meV higher than the band there. That is more than the splitting, so the edge has been moved by something else, and no linear coefficient describes it. Close to that point the band's branches part by 2αk, with α of 0.28 eV Å across [0 0 1] and next to nothing along it, which doesn't count as the edge's.", "Spins at the conduction edge: the band's two branches lie within 1 meV of each other. Near Γ they part by 2αk, with a linear coefficient α of 0.06 eV Å along [0 0 1] and next to nothing across it. The spins point towards the point or away from it, in a radial pattern. Their component along any one axis makes up at most 87% of their squared length, with each direction of k weighted by its splitting squared. Rashba's pattern makes up 4% of the spins' squared length, with the same weights."]}, "run_times": {"this_property": ["r²SCAN+SOC single point with band energies (11 atoms, 50 k-points, with a search for the band edges over many further k-points): 23 s on 16 vCPUs (AMD EPYC)."]}}